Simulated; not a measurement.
{"material": "Al(111) on BaF₂(111) (fluorite structure)", "family": "metal films on oxides and halides", "design": {"metal": "Al(111)", "substrate": "BaF2(111)"}, "interface": "Al(111) on BaF₂(111) (fluorite structure)", "metal_structure": "fcc", "model": "A clean film on a clean face, at 0 K. It is strained to a common cell with at least six of its atoms to a layer, and never to a smaller one or a multiple of that, even where the two lattices match, so it usually meets the face at many different sites. The work of adhesion is the work to part them, or twice the metal's surface energy if that is less. The contact angle follows from it by the Young–Dupré equation.", "method": "r²SCAN+rVV10 with PAW at 450 eV, in the DFT code. The learned potential PET-MAD searched for the face's reconstruction and the film's placing, and DFT relaxed the lowest that it found, with the ceramic's lower half held and the film's outer layers rigid. There is no dipole correction. Each material's crystal and surface energy, and an insulator's band edges, were calculated once beforehand, and aren't among this design's timed runs.", "check_against_measurements": {"summary": "The work of adhesion was compared with published wetting, mostly read at second hand (Harding 1970, Ogino 1973, Li 1992, Gladkikh 2015, and others). Nearly all is of liquid drops, whose works were divided by 0.78, the median ratio of the liquids' measured tensions to the calculated surface energies. On 46 pairs, changes were 0.73 J/m² off, against 0.84 for predicting none, but changes of substrate alone were no better than predicting none, and Fe, Co and Ni on silica came out about 1 J/m² too low. So the least change is supported only for a change of metal. A single contact angle, fitted to all pairs, does better, at 0.60. Pairs that reacted in the laboratory were left out, though some are allowed here, such as Ti on MgO. The angle was not scored, and the height and the barrier are unchecked. Three pairs that were found later, on Y₂O₃ and BaTiO₃, were missed by 0.4 to 0.6 J/m², and leave those figures nearly as they are. Only 16 of the listed crystals were compared, so the rest are unchecked, as are films of Sb, Bi and compounds.", "properties": {"work of adhesion": {"bar": "missed, with an error in a change of 0.73 J/m² where at most 0.45 was allowed, and 73% of signs right where 80% were needed", "least_change_taken_as_resolved": "0.8 J/m²"}}, "failed": {"a work of adhesion's change between two substrates": "an error in a change of 0.68 J/m², against a bar of 0.45 and 0.60 for predicting no change"}}, "work_of_adhesion_J_per_m2": 0.47, "work_to_part_J_per_m2": 0.47, "work_to_part_before_sides_relax_J_per_m2": 0.89, "work_to_part_by_PET_MAD_J_per_m2": 0.45, "given_back_as_sides_relax_J_per_m2": {"film": 0.1, "ceramic": 0.31}, "contact_angle_degrees": 123, "metal_surface_energy_J_per_m2": 1.03, "ceramic_surface_energy_mean_of_both_faces_J_per_m2": 0.43, "first_layer_above_highest_ceramic_atom_angstrom": 2.12, "first_layer_to_nearest_ceramic_atom": {"Al–F": {"least_angstrom": 1.87, "mean_angstrom": 3.05, "film_atoms": 7, "film_atoms_near_the_least": 2, "near_means_within_angstrom": 0.35}, "Al–Ba": {"least_angstrom": 3.6, "mean_angstrom": 3.81, "film_atoms": 7, "film_atoms_near_the_least": 6, "near_means_within_angstrom": 0.35}}, "in_the_top_angstrom_of_a_cell_of_the_bare_face": "1 F and 1 Ba", "area_angstrom2": 49.3, "film_principal_strains": [0.0111, 0.0111], "angle_as_laid_between_film_shortest_in_plane_bond_and_face_shortest_repeat_degrees": 10.9, "k_mesh": [4, 4, 1], "electron_barrier_with_HSE06_edges_eV": 2.23, "ceramic_HSE06_gap_on_its_mesh_eV": 8.87, "barrier_range_over_the_middle_atoms_eV": 0.3, "barrier_definition": "The bulk's HSE06 conduction edge, lined up on the electrostatic potential at the slab's middle atoms, less the slab's r²SCAN+rVV10 Fermi level. The range is the span of those atoms' line-ups. That span is between single sites of a thin, relaxed slab, and isn't the mean's error. In 173 test designs the innermost atoms alone moved the mean by at most about 0.25 eV.", "bulk_HSE06_and_r2SCAN_edges_seconds_on_16_CPUs": 5, "structure_relaxed_by_PET_MAD": {"cell_angstrom": [[0.0, 7.546, 0.0], [-6.535, -3.773, 0.0], [0.0, 0.0, 29.478]], "elements": ["F", "F", "F", "Ba", "Ba", "Ba", "F", "F", "F", "F", "F", "F", "Ba", "Ba", "Ba", "F", "F", "F", "F", "F", "F", "Ba", "Ba", "Ba", "F", "F", "F", "Al", "Al", "Al", "Al", "Al", "Al", "Al", "Al", "Al", "Al", "Al", "Al", "Al", "Al", "Al", "Al", "Al", "Al", "Al", "Al", "Al", "Al", "Al", "Al", "Al", "Al", "Al", "Al"], "positions_angstrom": [[-6.53, -1.258, 5.5], [-4.351, 2.515, 5.5], [-2.173, 6.288, 5.5], [-2.176, 1.257, 6.322], [-6.533, 1.257, 6.322], [-4.355, 5.03, 6.322], [-4.351, 0.0, 7.232], [-2.172, 3.774, 7.232], [-6.529, 3.774, 7.232], [-2.177, 1.259, 8.972], [-6.534, 1.259, 8.972], [-4.355, 5.032, 8.972], [-4.357, -0.0, 9.886], [-2.178, 3.773, 9.886], [0.0, 0.0, 9.886], [-6.512, -1.25, 10.89], [-4.351, 2.534, 10.897], [-2.205, 6.274, 10.838], [-4.372, 0.124, 12.685], [-2.147, 3.69, 12.68], [-6.586, 3.73, 12.615], [-6.495, -1.247, 13.512], [-4.406, 2.589, 13.533], [-2.261, 6.257, 13.424], [-1.629, 0.886, 14.844], [-6.711, 1.416, 14.72], [-4.387, 5.045, 14.0], [-6.095, 6.516, 17.212], [-5.243, 3.828, 17.157], [-4.207, 8.673, 17.17], [-8.002, 4.429, 16.671], [-6.92, 9.15, 16.584], [-9.727, 2.226, 17.144], [-8.912, 7.12, 17.16], [-5.813, 8.185, 19.4], [-4.858, 5.459, 19.418], [-3.935, 10.316, 19.406], [-7.679, 5.982, 19.394], [-6.768, 3.296, 19.37], [-9.502, 3.846, 19.397], [-8.572, 8.704, 19.398], [-5.49, 9.778, 21.675], [-4.557, 7.083, 21.675], [-3.623, 4.388, 21.675], [-7.358, 7.622, 21.675], [-6.424, 4.927, 21.675], [-9.225, 5.466, 21.675], [-8.291, 2.771, 21.675], [-6.113, 6.544, 23.978], [-5.179, 3.849, 23.978], [-4.246, 8.7, 23.978], [-7.98, 4.388, 23.978], [-7.046, 9.239, 23.978], [-9.847, 2.232, 23.978], [-8.914, 7.083, 23.978]]}, "structure_relaxed_by_DFT": {"cell_angstrom": [[0.0, 7.546, 0.0], [-6.535, -3.773, 0.0], [0.0, 0.0, 29.478]], "elements": ["F", "F", "F", "Ba", "Ba", "Ba", "F", "F", "F", "F", "F", "F", "Ba", "Ba", "Ba", "F", "F", "F", "F", "F", "F", "Ba", "Ba", "Ba", "F", "F", "F", "Al", "Al", "Al", "Al", "Al", "Al", "Al", "Al", "Al", "Al", "Al", "Al", "Al", "Al", "Al", "Al", "Al", "Al", "Al", "Al", "Al", "Al", "Al", "Al", "Al", "Al", "Al", "Al"], "positions_angstrom": [[-6.53, -1.258, 5.5], [-4.351, 2.515, 5.5], [-2.173, 6.288, 5.5], [-2.176, 1.257, 6.322], [-6.533, 1.257, 6.322], [-4.355, 5.03, 6.322], [-4.351, 0.0, 7.232], [-2.172, 3.774, 7.232], [-6.529, 3.774, 7.232], [-2.177, 1.259, 8.972], [-6.534, 1.259, 8.972], [-4.355, 5.032, 8.972], [-4.357, 0.0, 9.886], [-2.178, 3.773, 9.886], [0.0, 0.0, 9.886], [-6.523, -1.246, 10.832], [-4.357, 2.526, 10.832], [-2.201, 6.276, 10.768], [-4.38, 0.146, 12.604], [-2.144, 3.672, 12.594], [-6.61, 3.714, 12.531], [-6.517, -1.234, 13.508], [-4.419, 2.579, 13.537], [-2.258, 6.258, 13.383], [-1.642, 0.876, 14.785], [-6.732, 1.444, 14.679], [-4.4, 5.047, 13.7], [-6.074, 6.531, 17.072], [-5.188, 3.867, 17.002], [-4.216, 8.708, 17.042], [-7.996, 4.428, 16.629], [-6.954, 9.195, 16.568], [-9.783, 2.232, 16.998], [-8.913, 7.118, 16.99], [-5.805, 8.183, 19.262], [-4.839, 5.455, 19.29], [-3.918, 10.321, 19.287], [-7.665, 5.96, 19.253], [-6.751, 3.286, 19.214], [-9.484, 3.842, 19.258], [-8.544, 8.696, 19.25], [-5.469, 9.764, 21.554], [-4.535, 7.068, 21.554], [-3.602, 4.373, 21.554], [-7.336, 7.608, 21.554], [-6.402, 4.912, 21.554], [-9.203, 5.452, 21.554], [-8.27, 2.756, 21.554], [-6.091, 6.53, 23.857], [-5.158, 3.834, 23.857], [-4.224, 8.686, 23.857], [-7.958, 4.373, 23.857], [-7.025, 9.225, 23.857], [-9.826, 2.217, 23.857], [-8.892, 7.068, 23.857]]}, "notes_on_the_results": {"warnings": ["The ceramic's top, from which the height is taken, is at its highest F, and 0.55 Å above the bare face's. Of the atoms in its outer 1 Å, 2 of 3 F have risen by 0.44 to 0.55 Å, 1 of 3 Ba has risen by 0.10 Å and 1 of 3 F has sunk by 0.51 Å. The rest have kept their heights within 0.1 Å."]}, "run_times": ["search of a film's placings with PET-MAD (55 atoms): 60 s on 16 vCPUs (AMD EPYC).", "r²SCAN+rVV10 relaxation of a slab, 5 runs (27 to 55 atoms): 22 to 176 s each on 16 vCPUs (AMD EPYC, Intel Xeon).", "r²SCAN+rVV10 levels of a slab (55 atoms): 23 s on 16 vCPUs (AMD EPYC)."]}